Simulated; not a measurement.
{"formula": "Ca3AgAl3", "space_group": "C2/m", "property": "relaxed structure and formation energy", "method": {"name": "r²SCAN", "program": "dft", "known_error": "On alloys and other crystals with few anions or none in our tests, it missed measured formation enthalpies by 0.05 eV per atom and volumes by 1.5% on average. Its competing phases and elements may have used any of our builds. Put on one zero, their energies agreed within 0.13 meV per atom in nine of ten, but about one magnetic run in fifty ended in another state."}, "notes": ["A learned potential took the relaxation's first steps, and DFT finished it. No distortion of lower symmetry was looked for, except any that an order of spins or orbitals brings, so the crystal may be unstable against one.", "The hull is built from a list of measured and predicted phases of these elements, in the same method. Most of those were relaxed by a learned potential and then loosely by DFT, which in a few left the potential's cell as it was.", "In our tests the cohesive energies of 22 transition metals missed by 0.4 eV per atom on average, and a compound carries its elements' errors in proportion.", "The states at the Fermi level are averaged over about 0.1 eV.", "A label such as Ca1 counts that element's sites, in the structure's order.", "The formation energy is relative to fcc Ca, fcc Ag and fcc Al.", "Our list of phases has no other structure of this formula, so none was compared."], "structure": {"cell": {"a": 11.038, "b": 4.646, "c": 15.105, "beta": 110.68}, "sites": [["Ca", "4i", 0.0303, 0, 0.3811], ["Ca", "4i", 0.1048, 0, 0.9228], ["Ca", "4i", 0.2496, 0, 0.2298], ["Ag", "4i", 0.2527, 0, 0.5995], ["Al", "4i", 0.3652, 0, 0.461], ["Al", "4i", 0.3999, 0, 0.9214], ["Al", "4i", 0.4495, 0, 0.7641]], "relaxed_in": "r²SCAN", "before_relaxation": {"source": "a calculated one from the Alexandria database", "space_group": "C2/m", "cell": {"a": 11.113, "b": 4.623, "c": 15.128, "beta": 110.56}, "sites": [["Ca", "4i", 0.0278, 0, 0.38], ["Ca", "4i", 0.1065, 0, 0.9232], ["Ca", "4i", 0.2487, 0, 0.2291], ["Ag", "4i", 0.2546, 0, 0.6], ["Al", "4i", 0.3667, 0, 0.4611], ["Al", "4i", 0.399, 0, 0.9216], ["Al", "4i", 0.4536, 0, 0.7653]]}}, "values": {"formation_energy_eV_per_atom": -0.266, "energy_above_hull_meV_per_atom": 63, "cohesive_energy_eV_per_atom": 3.11, "band_gap_eV": 0.0, "states_at_fermi_level_per_eV_per_atom": 0.65, "unenhanced_sommerfeld_coefficient_mJ_per_K2_per_mol_of_atoms": 1.53, "density_g_per_cm3": 2.83, "volume_Å3_per_atom": 25.88, "magnetic_order": "none", "dimensions_of_bonding": 3, "is_polar": false, "nearest_neighbours_Å": {"Al–Al": 2.61, "Ag–Al": 2.66, "Ca–Al": 3.22}, "neighbours": {"Ca1": "7 Al at 3.24 to 3.46 Å, 4 Ag (1 at 3.24, 2 at 3.27 and 1 at 3.34 Å) and 4 Ca (1 at 3.87, 1 at 3.88 and 2 at 3.90 Å)", "Ca2": "7 Al at 3.24 to 3.34 Å and 6 Ca at 3.77 to 3.99 Å", "Ca3": "6 Al (2 at 3.22, 3 at 3.27 and 1 at 3.29 Å), 2 Ag at 3.48 Å and 6 Ca at 3.77 to 3.99 Å", "Ag": "4 Al (3 at 2.66 and 1 at 2.78 Å) and 6 Ca at 3.24 to 3.48 Å", "Al1": "3 Ag (2 at 2.66 and 1 at 2.78 Å), 1 Al at 2.79 Å and 6 Ca at 3.24 to 3.46 Å", "Al2": "2 Al at 2.61 and 2.62 Å (116° apart) and 7 Ca at 3.24 to 3.32 Å", "Al3": "1 Al at 2.62 Å, 1 Ag at 2.66 Å (Al–Al–Ag 119°) and 7 Ca at 3.22 to 3.34 Å"}, "shortest_distances_of_other_pairs_Å": {"Ag–Ag": 3.78}, "lowest_mixture_of_other_formulas": [{"formula": "CaAl2", "space_group": "Fd-3m", "share_of_atoms": 0.551, "formation_energy_eV_per_atom": -0.363, "structure_is_from": "the Materials Project"}, {"formula": "Ca5Ag3", "space_group": "I4/mcm", "share_of_atoms": 0.327, "formation_energy_eV_per_atom": -0.257, "structure_is_from": "the Materials Project"}, {"formula": "Ca2AgAl3", "space_group": "P6_3/mmc", "share_of_atoms": 0.122, "formation_energy_eV_per_atom": -0.367, "structure_is_from": "Alexandria"}], "energy_above_that_mixture_meV_per_atom": 63}, "notes_on_the_results": {"notes": ["No lower state came from starting with parallel or opposed spins."]}, "run_times": {"relaxation_and_ground_state": ["The learned potential PET-MAD, first guess at the structure, which DFT may not use (14 atoms): 12 s on 4 vCPUs (AMD EPYC).", "r²SCAN single point (14 atoms, 36 k-points, spin-polarised): 31 s on 4 vCPUs (AMD EPYC).", "r²SCAN single point, 11 runs: from 8 s (14 atoms, 120 k-points, light settings) to 30 s (28 atoms, 60 k-points, spin-polarised, light settings) on 16 vCPUs (AMD EPYC), summing to 3.0 min.", "r²SCAN relaxation (14 atoms, 120 k-points, 5 steps): 13 s on 16 vCPUs (AMD EPYC).", "r²SCAN single point with band energies (14 atoms, 144 k-points, bands at 215 k-points): 25 s on 16 vCPUs (AMD EPYC).", "Together these used 61 vCPU-minutes."]}}